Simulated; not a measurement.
{"formula": "C2H6O2", "space_group": "P2_12_12_1", "property": "electric field gradients and quadrupole couplings", "method": {"name": "r²SCAN+rVV10", "program": "dft", "known_error": "In our tests on 74 crystals, 83 quadrupole couplings of various elements lay typically 10% from the measured ones, and within 25% four times in five, though small ones can be far off."}, "notes": ["The gradients are for atoms at rest. Vzz is the tensor's principal value of largest size. A coupling is the size of eQVzz/h, for the isotope's tabulated quadrupole moment Q (Stone, IAEA, INDC(NDS)-0833, 2021). A site's number counts its element's sites in the structure's order.", "Our tests had no ²H. Where water or a CH₃, NH₃ or NH₄ group turns, a measured coupling is an average, and can be far smaller.", "The remaining notes are on the crystal's structure and ground state.", "In a crystal of molecules, the gap in r²SCAN+rVV10 was typically 35 to 45% narrower than by G₀W₀ in our tests."], "caution": "Some of these results are doubtful; see the notes after them.", "structure": {"cell": {"a": 4.803, "b": 6.724, "c": 9.124}, "sites": [["C", "4a", 0.0257, -0.0099, 0.3712], ["C", "4a", 0.1009, 0.9786, 0.5315], ["H", "4a", 0.0122, 0.8437, 0.5798], ["H", "4a", 0.0934, 0.6014, 0.8026], ["H", "4a", 0.1069, 0.8591, 0.3144], ["H", "4a", 0.122, 0.1219, 0.3224], ["H", "4a", 0.1612, 0.3726, 0.6228], ["H", "4a", 0.1717, 0.0289, 0.0421], ["O", "4a", 0.0054, 0.649, 0.894], ["O", "4a", 0.2318, 0.5056, 0.6502]], "relaxed_in": "r²SCAN+rVV10", "starting_structure": "a measured one from the Crystallography Open Database"}, "values": {"sites": {"C1": {"Vzz_1e21_V_per_m2": 3.88, "asymmetry": 0.1}, "C2": {"Vzz_1e21_V_per_m2": 3.84, "asymmetry": 0.13}, "H1": {"Vzz_1e21_V_per_m2": 2.66, "asymmetry": 0.08, "isotope": "2H", "quadrupole_coupling_size_MHz": 0.184, "highest_NQR_line_MHz": 0.141}, "H2": {"Vzz_1e21_V_per_m2": 3.0, "asymmetry": 0.19, "isotope": "2H", "quadrupole_coupling_size_MHz": 0.207, "highest_NQR_line_MHz": 0.165}, "H3": {"Vzz_1e21_V_per_m2": 2.69, "asymmetry": 0.08, "isotope": "2H", "quadrupole_coupling_size_MHz": 0.186, "highest_NQR_line_MHz": 0.143}, "H4": {"Vzz_1e21_V_per_m2": 2.69, "asymmetry": 0.08, "isotope": "2H", "quadrupole_coupling_size_MHz": 0.186, "highest_NQR_line_MHz": 0.143}, "H5": {"Vzz_1e21_V_per_m2": 3.03, "asymmetry": 0.18, "isotope": "2H", "quadrupole_coupling_size_MHz": 0.21, "highest_NQR_line_MHz": 0.167}, "H6": {"Vzz_1e21_V_per_m2": 2.62, "asymmetry": 0.07, "isotope": "2H", "quadrupole_coupling_size_MHz": 0.181, "highest_NQR_line_MHz": 0.139}, "O1": {"Vzz_1e21_V_per_m2": -15.6, "asymmetry": 0.95, "Vzz_axis": "at 88° to the line to its nearest atom, an H", "isotope": "17O", "quadrupole_coupling_size_MHz": 9.66, "highest_NQR_line_MHz": 2.57}, "O2": {"Vzz_1e21_V_per_m2": -15.6, "asymmetry": 0.95, "Vzz_axis": "at 86° to the line to its nearest atom, an H", "isotope": "17O", "quadrupole_coupling_size_MHz": 9.68, "highest_NQR_line_MHz": 2.58}}}, "ground_state": {"method": "r²SCAN+rVV10", "program": "dft", "energy_above_hull_meV_per_atom": 157, "magnetic_order": "none"}, "notes_on_the_results": {"notes": ["By Löwdin's projections, O1's p orbital along the axis of Vzz holds 1.91 electrons, and the two across it 1.50 each on average; O2's p orbital along the axis of Vzz holds 1.91 electrons, and the two across it 1.50 each on average. These counts move charge from anions to cations, so they compare only between sites with like neighbours, and to about 0.03 electron. In our tests such counts followed large changes of a gradient, but not always those of about 10%.", "Where the asymmetry is near 1, Vzz's sign and axis say little.", "The remaining notes are on the crystal's structure and ground state.", "Its volume ends 8% smaller than in the measured structure from which it began. The calculation leaves out thermal and zero-point expansion."]}, "run_times": {"this_property": ["r²SCAN+rVV10 single point with electric field gradients (40 atoms, 120 k-points): 13 s on 16 vCPUs (Intel Xeon).", "r²SCAN+rVV10 single point (40 atoms, 120 k-points): 22 s on 16 vCPUs (Intel Xeon).", "Together these used 9.3 vCPU-minutes."]}}